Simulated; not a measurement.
{"material": "amorphous Si₆₉Ca₂₂Al₉ oxynitride with 62% N", "family": "silicate glasses and oxynitrides", "design": {"base": "Si", "second": "Ca", "second_percent": 22, "third": "Al", "third_percent": 9, "fourth": null, "fourth_percent": 0, "nitrogen": 62}, "nominal_atomic_percent": {"Al": 3.87, "Ca": 9.46, "N": 35.33, "O": 21.65, "Si": 29.68}, "method": "One cell of this glass, which learned potentials quenched from the melt and DFT then relaxed. One cell's values scatter about the glass's. Springs kept the hot anions from pairing. So fast a quench leaves more disorder than a real glass has, and the composition may really crystallise or unmix. VASP then calculated the cells in r²SCAN+rVV10 at one k-point, without spin. A cell counts as relaxed if no force is over 0.15 eV/Å. A learned potential proposes how the ions follow a strain or a field, and directions in which it slides are pinned. That can leave one cell's modulus a fifth too high. The moduli are Voigt's averages, an upper bound. Neighbours are counted within 1.32 times the cation's usual distance to its three nearest anions, and their means are over the cations. The mean bond length averages each kind of bond's median. The formation energy is from the elements' crystals and molecules, whose runs had their own cutoff and k-meshes, with no correction. The electrons' responses are plain r²SCAN's. The spectrum is of independent electrons on a finer mesh, with the empty bands raised by HSE06's shift. Tauc's line is fitted where α is 30,000 to 200,000 per cm, and no gap is given where it ends well below the cells' lowest transitions. The index is at 633 nm, from ε∞ in a finite field, with that spectrum's dispersion.", "check_against_measurements": {"summary": "Against measurements on dense films and bulk glasses of oxides and oxynitrides, this method's mean error, and its root-mean-square error in a change, were: density 1% low and 5% (45 cases); Young's modulus 18% low and 21% (29 cases); index 1% high and 3% (34 cases); dielectric constant κ 3% low and 37% (76 cases); Tauc gap 13% low and 23% (31 cases, and 1 with no value). Over amorphous materials of all sorts, they were 1% high and 2% for 50 bond lengths, and 1% high and 13% for 53 coordination numbers. No formation energy or thermal conductivity was compared.", "properties": {"density": {"bar": "met", "least_change_taken_as_resolved": "12%"}, "Young's modulus": {"bar": "missed, with an error in a change of 21% (23% among films), against a bar of 11% and 64% for predicting no change", "least_change_taken_as_resolved": "26%"}, "refractive index": {"bar": "missed, with an error in a change of 4.1% among films, against a bar of 3.5% and 19% for predicting no change", "least_change_taken_as_resolved": "7%"}, "dielectric constant κ": {"bar": "missed, with an error in a change of 37% (45% among films), against a bar of 15% and 90% for predicting no change", "least_change_taken_as_resolved": "45%"}, "Tauc gap": {"bar": "missed, with an error in a change of 23%, against a bar of 9% and 39% for predicting no change", "least_change_taken_as_resolved": "26%"}, "mean bond length": {"bar": "missed, with an error in a change of 2.7% among films, against a bar of 2% and 22% for predicting no change", "least_change_taken_as_resolved": "4%"}, "mean coordination number": {"bar": "missed, with an error in a change of 13% (15% among films), against a bar of 10% and 69% for predicting no change", "least_change_taken_as_resolved": "17%"}}}, "atoms_in_the_cell": {"Al": 4, "Ca": 9, "N": 36, "O": 23, "Si": 31}, "density_g_per_cm3": 2.869, "youngs_modulus_gpa": 150.021, "mean_coordination": 4.455, "mean_bond_length_angstrom": 1.939, "formation_energy_ev_per_atom": -1.887, "static_dielectric_constant": 9.21, "refractive_index": 1.862, "tauc_gap_ev": 4.608, "bulk_modulus_gpa": 101.344, "shear_modulus_gpa": 59.851, "electronic_dielectric_constant": 3.379, "hse06_gap_between_levels_at_gamma_ev": 4.048, "failures": [], "structure_from_the_learned_potential": {"cubic_cell_side_angstrom": 10.868, "positions_angstrom": {"Al": [[4.629, 6.528, 3.637], [8.576, 3.045, 3.32], [0.671, 1.205, 8.395], [5.761, 2.217, 2.37]], "Ca": [[9.837, 7.763, 2.173], [4.398, 0.851, 9.266], [0.542, 3.799, 5.819], [7.917, 0.648, 9.499], [3.537, 5.689, 6.342], [5.082, 8.567, 8.935], [4.575, 4.59, 10.492], [4.54, 10.59, 4.074], [2.963, 3.389, 3.59]], "N": [[6.301, 0.573, 1.823], [2.854, 9.663, 8.532], [0.187, 8.406, 8.744], [10.484, 0.16, 9.551], [0.489, 0.18, 4.189], [0.439, 3.091, 8.461], [4.844, 1.431, 6.978], [1.998, 8.694, 0.204], [8.718, 1.252, 3.098], [7.146, 9.142, 1.861], [9.603, 7.693, 6.385], [3.577, 6.328, 0.819], [5.564, 8.091, 4.28], [2.834, 4.642, 8.54], [2.478, 1.656, 8.217], [2.791, 10.841, 5.923], [6.632, 3.475, 6.081], [0.192, 0.024, 7.058], [8.559, 9.675, 7.848], [0.039, 6.898, 4.493], [5.795, 6.692, 2.219], [2.694, 10.058, 2.686], [8.719, 4.092, 7.889], [0.994, 6.645, 1.97], [6.83, 3.503, 3.149], [0.071, 5.723, 9.347], [7.194, 4.753, 10.541], [9.012, 6.363, 0.365], [5.928, 7.067, 10.319], [1.942, 1.852, 2.273], [8.21, 7.328, 3.702], [4.586, 9.007, 0.893], [6.439, 2.658, 8.91], [1.273, 6.092, 6.815], [8.466, 7.153, 8.994], [4.29, 8.309, 6.652]], "O": [[4.912, 2.204, 4.058], [4.379, 2.725, 1.308], [8.987, 10.653, 5.377], [2.879, 6.519, 4.04], [8.754, 0.073, 0.633], [9.961, 8.692, 0.084], [2.587, 2.764, 5.747], [8.452, 5.54, 5.61], [4.839, 4.889, 4.531], [6.125, 10.338, 10.136], [0.385, 10.715, 1.409], [9.215, 3.229, 5.1], [7.566, 1.155, 7.153], [9.274, 9.808, 2.942], [1.168, 4.564, 3.886], [1.462, 8.795, 6.049], [2.518, 2.897, 10.527], [3.229, 0.42, 0.311], [6.846, 7.674, 6.932], [2.462, 7.108, 9.084], [9.213, 4.038, 1.987], [9.272, 3.602, 10.222], [6.484, 9.973, 5.939]], "Si": [[8.266, 4.059, 6.168], [8.743, 4.696, 0.64], [2.163, 7.138, 0.974], [4.996, 7.272, 0.858], [7.645, 3.756, 9.23], [9.985, 7.264, 9.862], [8.01, 10.755, 2.151], [7.896, 10.579, 6.506], [5.793, 8.447, 5.895], [5.991, 9.995, 0.898], [6.254, 2.218, 7.226], [10.235, 10.326, 0.233], [9.646, 0.151, 3.954], [0.424, 7.365, 6.121], [8.366, 7.953, 7.52], [10.299, 9.892, 8.229], [6.81, 7.853, 3.011], [3.216, 1.562, 6.649], [10.17, 4.234, 8.916], [7.49, 6.503, 10.282], [5.859, 3.558, 4.505], [3.016, 9.363, 6.881], [1.305, 6.134, 3.547], [1.834, 8.61, 9.347], [9.166, 6.844, 4.907], [3.069, 9.769, 1.085], [1.606, 5.855, 8.467], [1.406, 0.297, 2.658], [2.925, 1.948, 0.957], [2.135, 3.176, 8.913], [1.098, 10.509, 5.684]]}}, "structure_relaxed_by_dft": {"cubic_cell_side_angstrom": 10.858, "positions_angstrom": {"Al": [[4.62, 6.52, 3.626], [8.577, 3.04, 3.33], [0.665, 1.216, 8.386], [5.769, 2.223, 2.369]], "Ca": [[9.834, 7.757, 2.176], [4.399, 0.873, 9.26], [0.542, 3.791, 5.821], [7.912, 0.635, 9.486], [3.536, 5.701, 6.338], [5.039, 8.552, 8.943], [4.568, 4.587, 10.49], [4.545, 10.594, 4.059], [2.965, 3.4, 3.58]], "N": [[6.294, 0.571, 1.822], [2.848, 9.665, 8.522], [0.182, 8.401, 8.734], [10.466, 0.166, 9.539], [0.487, 0.198, 4.18], [0.444, 3.097, 8.465], [4.844, 1.417, 6.965], [1.994, 8.682, 0.209], [8.698, 1.245, 3.098], [7.137, 9.128, 1.859], [9.582, 7.67, 6.378], [3.562, 6.314, 0.812], [5.56, 8.075, 4.273], [2.841, 4.649, 8.523], [2.476, 1.657, 8.2], [2.786, 10.832, 5.909], [6.622, 3.479, 6.083], [0.194, 0.035, 7.051], [8.55, 9.664, 7.835], [0.039, 6.901, 4.483], [5.789, 6.676, 2.21], [2.692, 10.057, 2.686], [8.709, 4.088, 7.895], [0.979, 6.611, 1.953], [6.835, 3.508, 3.153], [0.079, 5.727, 9.357], [7.187, 4.736, 10.56], [9.005, 6.357, 0.37], [5.92, 7.048, 10.301], [1.94, 1.862, 2.265], [8.206, 7.306, 3.684], [4.579, 8.99, 0.878], [6.434, 2.644, 8.907], [1.271, 6.092, 6.808], [8.454, 7.149, 8.993], [4.284, 8.3, 6.648]], "O": [[4.909, 2.204, 4.051], [4.38, 2.728, 1.32], [8.98, 10.628, 5.369], [2.867, 6.522, 4.022], [8.737, 0.082, 0.628], [9.96, 8.689, 0.089], [2.58, 2.757, 5.729], [8.447, 5.521, 5.595], [4.824, 4.887, 4.526], [6.116, 10.33, 10.117], [0.386, 10.721, 1.404], [9.216, 3.208, 5.112], [7.571, 1.161, 7.141], [9.27, 9.795, 2.935], [1.165, 4.557, 3.897], [1.448, 8.791, 6.036], [2.559, 2.894, 10.503], [3.243, 0.42, 0.314], [6.836, 7.659, 6.923], [2.461, 7.112, 9.077], [9.228, 4.022, 1.995], [9.272, 3.598, 10.227], [6.476, 9.965, 5.933]], "Si": [[8.26, 4.048, 6.173], [8.741, 4.693, 0.656], [2.148, 7.118, 0.964], [4.986, 7.252, 0.854], [7.637, 3.744, 9.242], [9.977, 7.263, 9.861], [8.001, 10.745, 2.151], [7.891, 10.568, 6.503], [5.784, 8.436, 5.887], [5.982, 9.982, 0.894], [6.25, 2.213, 7.219], [10.222, 10.328, 0.233], [9.635, 0.152, 3.949], [0.413, 7.361, 6.114], [8.353, 7.939, 7.519], [10.291, 9.887, 8.219], [6.804, 7.835, 3.0], [3.215, 1.558, 6.635], [10.166, 4.237, 8.919], [7.484, 6.491, 10.278], [5.858, 3.562, 4.502], [3.009, 9.359, 6.87], [1.29, 6.124, 3.537], [1.83, 8.615, 9.34], [9.156, 6.827, 4.896], [3.067, 9.754, 1.086], [1.605, 5.859, 8.462], [1.405, 0.309, 2.653], [2.933, 1.951, 0.956], [2.145, 3.179, 8.895], [1.093, 10.51, 5.674]]}}, "run_times": ["melt and quench on the learned potential PET-MAD-S 1.6 (with VASP's single points, to correct its pressure), 6 runs (100 to 103 atoms): 6,714 to 6,838 s each on 4 vCPUs (AMD EPYC).", "r²SCAN+rVV10 relaxation in VASP, 6 runs (100 to 103 atoms): 197 to 444 s each on 16 vCPUs (AMD EPYC, Intel Xeon).", "r²SCAN response to a field in VASP, 4 runs (100 to 103 atoms): 887 to 1,720 s each on 16 vCPUs (AMD EPYC, Intel Xeon).", "r²SCAN+rVV10 force constants in VASP, 4 runs (100 to 103 atoms): 530 to 609 s each on 16 vCPUs (AMD EPYC, Intel Xeon).", "r²SCAN+rVV10 elastic constants in VASP, 6 runs (100 to 103 atoms): 636 to 1,158 s each on 16 vCPUs (AMD EPYC, Intel Xeon).", "HSE06 levels in VASP, 4 runs (100 to 103 atoms): 143 to 182 s each on 16 vCPUs (AMD EPYC, Intel Xeon).", "r²SCAN optical spectrum in VASP, 4 runs (100 to 103 atoms): 418 to 652 s each on 16 vCPUs (AMD EPYC, Intel Xeon)."]}